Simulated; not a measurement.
{"formula": "Rb2NaAl6F21", "space_group": "C2", "property": "band gap under pressure", "method": {"name": "r²SCAN, from cells of slightly less and more volume with the shape and atoms relaxed, at 0 K", "program": "dft", "known_error": "In our tests of r²SCAN on nine mostly stiff crystals without moments, the gap's dE/d ln V was on average 1.0 eV from the measured one and its dE/dP 7 meV per GPa, though a soft crystal's error per GPa can be many times that."}, "notes": ["The remaining notes are on the crystal's structure and ground state.", "The gap of a halide in r²SCAN is typically 25 to 35% too narrow, by our tests."], "caution": "Some of these results are doubtful; see the notes after them.", "structure": {"cell": {"a": 12.044, "b": 6.975, "c": 10.149, "beta": 113.2}, "sites": [["Rb", "4c", 0.1368, 0, 0.9067], ["Na", "2a", 0, 0.4787, 0], ["Al", "4c", 0.0635, 0.4651, 0.6909], ["Al", "4c", 0.1867, 0.2154, 0.31], ["Al", "4c", 0.1867, 0.716, 0.307], ["F", "2b", 0, 0.5127, 0.5], ["F", "4c", 0.0347, 0.6489, 0.2861], ["F", "4c", 0.0526, 0.2839, 0.3397], ["F", "4c", 0.1075, 0.2239, 0.1252], ["F", "4c", 0.1231, 0.4222, 0.8757], ["F", "4c", 0.1402, 0.717, 0.12], ["F", "4c", 0.1454, 0.9647, 0.3118], ["F", "4c", 0.1603, 0.2833, 0.6641], ["F", "4c", 0.1754, 0.6495, 0.712], ["F", "4c", 0.2308, 0.4656, 0.3133], ["F", "4c", 0.2305, 0.7045, 0.4989]], "relaxed_in": "r²SCAN", "starting_structure": "a measured one from the Crystallography Open Database"}, "values": {"gap_slope_with_pressure_meV_per_GPa": null, "gap_slope_with_log_volume_eV": null, "least_direct_gap_slope_with_log_volume_eV": null, "hydrostatic_bulk_modulus_GPa": 48.4}, "ground_state": {"method": "r²SCAN", "program": "dft", "energy_above_hull_meV_per_atom": 1, "band_gap_eV": 8.22, "magnetic_order": "none"}, "notes_on_the_results": {"notes": ["With 2% less and more volume (steps of 0.02 in ln V), and the shape and atoms relaxed, the pressure changes by +1.01 and −0.92 GPa, which is a bulk modulus of 48.4 GPa. Each 1% of volume changes a by 0.24%, b by 0.20% and c by 0.52%, and the angles too.", "The r²SCAN gap changes by +70 meV when squeezed and by −92 meV when stretched. Those make no single slope. The squeezed side alone gives a dE/d ln V of −3.52 eV and the stretched side −4.58, and neither counts as a result.", "The least direct gap changes by +80 meV when squeezed and by −92 meV when stretched. Those make no single slope. The squeezed side alone gives a dE/d ln V of −3.98 eV and the stretched side −4.58, and neither counts as a result.", "Its elastic constants didn't settle whether the structure is mechanically stable, and these results are for it with its symmetry kept."]}, "run_times": {"this_property": ["r²SCAN relaxation in a fixed cell, 7 runs (30 atoms, 96 k-points): from 28 s (2 steps) to 62 s (4 steps) on 16 vCPUs (AMD EPYC), summing to 4.8 min.", "r²SCAN single point with band energies, 3 runs (30 atoms, 24 k-points): from 14 s (bands at 43 k-points) to 20 s (bands at 57 k-points) on 16 vCPUs (AMD EPYC), summing to 50 s.", "Together these used 90 vCPU-minutes."]}}